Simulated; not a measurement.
{"formula": "MgAl2Se2S2", "space_group": "R-3m", "property": "spin–orbit splittings at the band edges", "method": {"name": "r²SCAN with spin–orbit coupling", "program": "dft", "known_error": "In our tests on 11 semiconductors with no atom heavier than tellurium, r²SCAN's split-off energies were typically 5% under the measured ones (in Carrier and Wei, arXiv:cond-mat/0403409), while its gaps are usually too narrow, and its spin splittings have had only one test against measurement (Sakano et al., arXiv:1205.3005)."}, "notes": ["The bands, and so the gap, were made self-consistent with spin–orbit coupling, with no atom moved.", "The crystal has an inversion, which with time reversal keeps every level twofold, so no band's spins are split.", "Coordinates of k are in the reciprocal axes of the conventional cell.", "The remaining notes are on the crystal's structure and ground state.", "The gap in r²SCAN+rVV10 is typically 20 to 30% too narrow, by our tests."], "structure": {"cell": {"a": 3.799, "c": 37.658}, "sites": [["Mg", "3a", 0, 0, 0], ["Al", "6c", 0, 0, 0.2403], ["Se", "6c", 0, 0, 0.1218], ["S", "6c", 0, 0, 0.2977]], "relaxed_in": "r²SCAN+rVV10", "starting_structure": "a calculated one, made by putting other elements into a structure from the Materials Project or the Crystallography Open Database and relaxing it with the learned potential PET-OMat"}, "values": {"r²SCAN_gap_without_the_coupling_eV": 2.85, "r²SCAN_gap_with_the_coupling_eV": 2.81, "valence_top_at": "Γ", "conduction_bottom_at": "zone-boundary point k = (0.5, 0, 0.5)", "valence_spin_splitting_meV": 0, "valence_spin_splitting_coefficient_α_eV_Å": 0, "conduction_spin_splitting_meV": 0, "conduction_spin_splitting_coefficient_α_eV_Å": 0}, "ground_state": {"method": "r²SCAN+rVV10", "program": "dft", "energy_above_hull_meV_per_atom": 2, "magnetic_order": "none"}, "notes_on_the_results": {"notes": ["Without the coupling, neither edge is a threefold level that lies clear of the other bands, so no split-off energy is given."]}, "run_times": {"this_property": ["r²SCAN single point, 2 runs (7 atoms): 3 s (256 k-points) and 5 s (100 k-points) on 4 vCPUs (AMD EPYC).", "r²SCAN single point with band energies, 2 runs (7 atoms, 100 k-points): 6 s (bands at 19 k-points) and 7 s (bands at 59 k-points) on 4 vCPUs.", "r²SCAN+SOC single point with band energies (7 atoms, 100 k-points, with a search for the band edges over many further k-points): 7 s on 16 vCPUs (AMD EPYC).", "Together these used 3.3 vCPU-minutes."]}}